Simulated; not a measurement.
{"material": "InP₀.₅₆₂₅Sb₀.₄₃₇₅/Cd₀.₁₂₅Mg₀.₈₇₅Se₀.₅₆₂₅Te₀.₄₃₇₅ on InAs(110)", "family": "junctions between semiconductors of different families", "design": {"substrate": "InAs", "face": "110", "first": "InP0.5625Sb0.4375", "second": "Cd0.125Mg0.875Se0.5625Te0.4375"}, "junction": "InP₀.₅₆₂₅Sb₀.₄₃₇₅/Cd₀.₁₂₅Mg₀.₈₇₅Se₀.₅₆₂₅Te₀.₄₃₇₅ on InAs(110)", "substrate": "InAs", "face": "110", "method": "VASP. Each layer is strained to the substrate's lattice and relaxed in r²SCAN+rVV10. Its band edges are HSE06's, plus the shift that spin–orbit coupling gives the valence edge in r²SCAN. A superlattice of the two, relaxed in r²SCAN, lines them up. An alloy's conduction edge is the centre of its lowest unfolded valley. Its valence edge comes from the centre of its cell's three top levels, split again by the standard three-band formula, with its parents' calculated splitting under this strain and the cell's own strength of spin–orbit coupling.", "check_against_measurements": {"summary": "Against 14 measured junctions between families, the barrier for holes missed by 0.38 eV on average and by up to 0.75. Ten have germanium or its tin alloy as one side, six of them from one laboratory, and all ten steps came out too large in size. Only two join a III–V to a II–VI, and both came out about 0.2 eV too small. The other two, with silicon and copper chloride, came out 0.6 eV too small, and silicon-rich layers were left out of these rules after that was seen. Ten were measured on (001), where the offset depends on the interface's make-up, and all were calculated on (110). Barriers for electrons missed by 0.34 on average, their changes were no better than predicting none, and the gaps weren't scored.", "properties": {"barrier for holes": {"bar": "missed, with values 0.38 eV off on average against a bar of 0.34, though its error in a change is 0.17 where predicting no change has 0.49", "least_change_taken_as_resolved": "0.65 eV"}}, "failed": {"barrier for electrons": "an error in a change of 0.34 eV, against a bar of 0.17 and 0.33 for predicting no change"}}, "limits": "The atoms are at rest and the interfaces abrupt. Each layer is taken as coherent and uniform, whether or not it could be grown so. This method's gaps are mostly too small, by up to about 0.3 eV in cubic III–V compounds, 0.5 in cubic II–VI ones and 0.9 in ZnO, so it can close a narrow gap that is really open. Real interfaces between families mix and dope each other, which is left out. Against the centre of the top levels in cells of 256 atoms, in r²SCAN without spin–orbit coupling, an alloy's valence edge was mostly within 0.04 eV, but up to 0.12 too low in alloys of very unlike anions, whose highest, partly localised level lay up to 0.18 above it. The small cell also mixes the valleys, so the conduction edge can lie 0.3 eV above the cell's lowest level, and is then uncertain by about 0.1.", "definition": "A barrier is the step in energy that a carrier meets in passing from the first layer into the second, as the mean of the superlattice's two interfaces. For electrons it is the second layer's conduction edge less the first's, and for holes the first layer's valence edge less the second's.", "barriers_eV": {"HSE06": {"electrons": 0.842, "holes": 1.32}, "HSE06 with spin–orbit coupling": {"electrons": 0.842, "holes": 1.278}}, "alignment_as_calculated": "of type I, with both carriers in the first layer", "first_layer": {"material": "InP0.5625Sb0.4375", "cell": "one special quasirandom structure of 32 atoms", "unstrained_a_by_Vegards_law_A": 6.166, "mean_strain_in_plane_percent": -1.3, "strain_along_growth_axis_percent": 0.91, "mean_tensile_stress_in_plane_GPa": -1.2, "mean_bond_lengths_A": {"In–P": 2.568, "In–Sb": 2.779}, "band_gap_eV": {"HSE06": 0.662, "HSE06 with spin–orbit coupling": 0.54}, "HSE06_valleys_above_conduction_edge_eV": {"Γ": [0.0], "L": [0.86, 0.87, 0.66, 0.67], "X": [1.2, 1.2, 0.98], "Δ": [1.22, 1.22, 1.02]}, "splitting_of_top_two_valence_bands_from_its_parents_under_this_strain_eV": 0.088, "small_cells_own_highest_level_above_the_valence_edge_eV": 0.101, "structure_before_relaxing": {"cell_A": [[8.607, 0.0, 0.0], [0.0, 12.172, 0.0], [0.0, 0.0, 8.789]], "symbols": ["In", "P", "In", "P", "In", "Sb", "In", "P", "In", "P", "In", "P", "In", "Sb", "In", "Sb", "In", "P", "In", "P", "In", "P", "In", "Sb", "In", "P", "In", "Sb", "In", "Sb", "In", "Sb"], "positions_A": [[0.0, 0.0, 1.099], [0.0, 1.522, 3.296], [2.152, 3.043, 3.296], [2.152, 4.564, 1.099], [0.0, 0.0, 5.493], [0.0, 1.522, 7.69], [2.152, 3.043, 7.69], [2.152, 4.564, 5.493], [0.0, 6.086, 1.099], [0.0, 7.608, 3.296], [2.152, 9.129, 3.296], [2.152, 10.65, 1.099], [0.0, 6.086, 5.493], [0.0, 7.608, 7.69], [2.152, 9.129, 7.69], [2.152, 10.65, 5.493], [4.303, 0.0, 1.099], [4.303, 1.522, 3.296], [6.455, 3.043, 3.296], [6.455, 4.564, 1.099], [4.303, 0.0, 5.493], [4.303, 1.522, 7.69], [6.455, 3.043, 7.69], [6.455, 4.564, 5.493], [4.303, 6.086, 1.099], [4.303, 7.608, 3.296], [6.455, 9.129, 3.296], [6.455, 10.65, 1.099], [4.303, 6.086, 5.493], [4.303, 7.608, 7.69], [6.455, 9.129, 7.69], [6.455, 10.65, 5.493]]}, "structure_after_relaxing": {"cell_A": [[8.607, 0.0, 0.0], [0.0, 12.172, 0.0], [0.0, 0.0, 8.799]], "symbols": ["In", "P", "In", "P", "In", "Sb", "In", "P", "In", "P", "In", "P", "In", "Sb", "In", "Sb", "In", "P", "In", "P", "In", "P", "In", "Sb", "In", "P", "In", "Sb", "In", "Sb", "In", "Sb"], "positions_A": [[0.152, 0.008, 1.261], [0.048, 1.615, 3.232], [2.168, 3.066, 3.282], [2.17, 4.509, 1.152], [0.001, 0.17, 5.315], [0.023, 1.559, 7.737], [2.247, 3.221, 7.698], [2.18, 4.499, 5.429], [0.007, 5.91, 1.218], [0.054, 7.508, 3.239], [2.173, 9.017, 3.168], [2.196, 10.689, 1.217], [0.165, 6.057, 5.354], [0.067, 7.515, 7.733], [2.153, 9.321, 7.887], [2.176, 10.664, 5.447], [4.173, 0.138, 1.134], [4.261, 1.591, 3.264], [6.447, 2.926, 3.174], [6.432, 4.521, 1.188], [4.285, 0.29, 5.495], [4.239, 1.598, 7.757], [6.316, 3.087, 7.877], [6.444, 4.517, 5.466], [4.292, 5.94, 1.236], [4.253, 7.512, 3.237], [6.442, 8.849, 3.277], [6.435, 10.671, 1.174], [4.155, 6.089, 5.339], [4.248, 7.523, 7.733], [6.466, 9.151, 7.677], [6.416, 10.678, 5.388]]}}, "second_layer": {"material": "Cd0.125Mg0.875Se0.5625Te0.4375", "cell": "one special quasirandom structure of 32 atoms", "unstrained_a_by_Vegards_law_A": 6.178, "mean_strain_in_plane_percent": -1.49, "strain_along_growth_axis_percent": 1.35, "mean_tensile_stress_in_plane_GPa": -0.9, "mean_bond_lengths_A": {"Cd–Se": 2.665, "Cd–Te": 2.791, "Mg–Se": 2.577, "Mg–Te": 2.759}, "band_gap_eV": {"HSE06": 2.824, "HSE06 with spin–orbit coupling": 2.66}, "HSE06_valleys_above_conduction_edge_eV": {"Γ": [0.0], "X": [0.73, 0.72, 0.61], "Δ": [0.89, 0.88, 0.77], "L": [1.36, 1.37, 1.17, 1.19]}, "splitting_of_top_two_valence_bands_from_its_parents_under_this_strain_eV": 0.097, "small_cells_own_highest_level_above_the_valence_edge_eV": 0.073, "structure_before_relaxing": {"cell_A": [[8.607, 0.0, 0.0], [0.0, 12.172, 0.0], [0.0, 0.0, 8.816]], "symbols": ["Cd", "Se", "Mg", "Se", "Mg", "Te", "Mg", "Te", "Mg", "Se", "Mg", "Te", "Mg", "Te", "Mg", "Te", "Mg", "Se", "Mg", "Se", "Mg", "Se", "Cd", "Se", "Mg", "Se", "Mg", "Se", "Mg", "Te", "Mg", "Te"], "positions_A": [[0.0, 0.0, 1.102], [0.0, 1.522, 3.306], [2.152, 3.043, 3.306], [2.152, 4.564, 1.102], [0.0, 0.0, 5.51], [0.0, 1.522, 7.714], [2.152, 3.043, 7.714], [2.152, 4.564, 5.51], [0.0, 6.086, 1.102], [0.0, 7.608, 3.306], [2.152, 9.129, 3.306], [2.152, 10.65, 1.102], [0.0, 6.086, 5.51], [0.0, 7.608, 7.714], [2.152, 9.129, 7.714], [2.152, 10.65, 5.51], [4.303, 0.0, 1.102], [4.303, 1.522, 3.306], [6.455, 3.043, 3.306], [6.455, 4.564, 1.102], [4.303, 0.0, 5.51], [4.303, 1.522, 7.714], [6.455, 3.043, 7.714], [6.455, 4.564, 5.51], [4.303, 6.086, 1.102], [4.303, 7.608, 3.306], [6.455, 9.129, 3.306], [6.455, 10.65, 1.102], [4.303, 6.086, 5.51], [4.303, 7.608, 7.714], [6.455, 9.129, 7.714], [6.455, 10.65, 5.51]]}, "structure_after_relaxing": {"cell_A": [[8.607, 0.0, 0.0], [0.0, 12.172, 0.0], [0.0, 0.0, 8.855]], "symbols": ["Cd", "Se", "Mg", "Se", "Mg", "Te", "Mg", "Te", "Mg", "Se", "Mg", "Te", "Mg", "Te", "Mg", "Te", "Mg", "Se", "Mg", "Se", "Mg", "Se", "Cd", "Se", "Mg", "Se", "Mg", "Se", "Mg", "Te", "Mg", "Te"], "positions_A": [[-0.09, -0.006, 1.227], [-0.038, 1.641, 3.311], [2.176, 2.958, 3.205], [2.167, 4.535, 1.178], [-0.017, 0.16, 5.392], [0.017, 1.57, 7.766], [2.29, 3.125, 7.887], [2.161, 4.513, 5.488], [-0.001, 5.961, 1.242], [-0.041, 7.54, 3.286], [2.174, 8.881, 3.322], [2.221, 10.618, 1.174], [-0.117, 6.086, 5.417], [-0.051, 7.502, 7.793], [2.14, 9.146, 7.719], [2.167, 10.67, 5.439], [4.419, 0.119, 1.132], [4.341, 1.565, 3.278], [6.429, 3.069, 3.293], [6.438, 4.558, 1.198], [4.303, 0.244, 5.517], [4.3, 1.532, 7.793], [6.374, 3.213, 7.741], [6.442, 4.541, 5.416], [4.303, 5.977, 1.234], [4.351, 7.524, 3.28], [6.437, 9.042, 3.224], [6.369, 10.626, 1.191], [4.418, 6.085, 5.396], [4.334, 7.496, 7.773], [6.443, 9.262, 7.885], [6.424, 10.656, 5.489]]}}, "superlattice_before_relaxing": {"cell_A": [[8.607, 0.0, 0.0], [0.0, 12.172, 0.0], [0.0, 0.0, 35.309]], "symbols": ["In", "P", "In", "P", "In", "Sb", "In", "P", "In", "P", "In", "P", "In", "Sb", "In", "Sb", "In", "P", "In", "P", "In", "P", "In", "Sb", "In", "P", "In", "Sb", "In", "Sb", "In", "Sb", "In", "P", "In", "P", "In", "Sb", "In", "P", "In", "P", "In", "P", "In", "Sb", "In", "Sb", "In", "P", "In", "P", "In", "P", "In", "Sb", "In", "P", "In", "Sb", "In", "Sb", "In", "Sb", "Cd", "Se", "Mg", "Se", "Mg", "Te", "Mg", "Te", "Mg", "Se", "Mg", "Te", "Mg", "Te", "Mg", "Te", "Mg", "Se", "Mg", "Se", "Mg", "Se", "Cd", "Se", "Mg", "Se", "Mg", "Se", "Mg", "Te", "Mg", "Te", "Cd", "Se", "Mg", "Se", "Mg", "Te", "Mg", "Te", "Mg", "Se", "Mg", "Te", "Mg", "Te", "Mg", "Te", "Mg", "Se", "Mg", "Se", "Mg", "Se", "Cd", "Se", "Mg", "Se", "Mg", "Se", "Mg", "Te", "Mg", "Te"], "positions_A": [[0.152, 0.008, 1.261], [0.048, 1.615, 3.232], [2.168, 3.066, 3.282], [2.17, 4.509, 1.152], [0.001, 0.17, 5.315], [0.023, 1.559, 7.737], [2.247, 3.221, 7.698], [2.18, 4.499, 5.429], [0.007, 5.91, 1.218], [0.054, 7.508, 3.239], [2.173, 9.017, 3.168], [2.196, 10.689, 1.217], [0.165, 6.057, 5.354], [0.067, 7.515, 7.733], [2.153, 9.321, 7.887], [2.176, 10.664, 5.447], [4.173, 0.138, 1.134], [4.261, 1.591, 3.264], [6.447, 2.926, 3.174], [6.432, 4.521, 1.188], [4.285, 0.29, 5.495], [4.239, 1.598, 7.757], [6.316, 3.087, 7.877], [6.444, 4.517, 5.466], [4.292, 5.94, 1.236], [4.253, 7.512, 3.237], [6.442, 8.849, 3.277], [6.435, 10.671, 1.174], [4.155, 6.089, 5.339], [4.248, 7.523, 7.733], [6.466, 9.151, 7.677], [6.416, 10.678, 5.388], [0.152, 0.008, 10.06], [0.048, 1.615, 12.031], [2.168, 3.066, 12.081], [2.17, 4.509, 9.951], [0.001, 0.17, 14.114], [0.023, 1.559, 16.536], [2.247, 3.221, 16.498], [2.18, 4.499, 14.229], [0.007, 5.91, 10.017], [0.054, 7.508, 12.038], [2.173, 9.017, 11.968], [2.196, 10.689, 10.016], [0.165, 6.057, 14.154], [0.067, 7.515, 16.532], [2.153, 9.321, 16.686], [2.176, 10.664, 14.246], [4.173, 0.138, 9.934], [4.261, 1.591, 12.063], [6.447, 2.926, 11.973], [6.432, 4.521, 9.988], [4.285, 0.29, 14.295], [4.239, 1.598, 16.557], [6.316, 3.087, 16.676], [6.444, 4.517, 14.265], [4.292, 5.94, 10.036], [4.253, 7.512, 12.036], [6.442, 8.849, 12.077], [6.435, 10.671, 9.973], [4.155, 6.089, 14.138], [4.248, 7.523, 16.532], [6.466, 9.151, 16.476], [6.416, 10.678, 14.187], [8.517, 12.166, 18.825], [8.569, 1.641, 20.909], [2.176, 2.958, 20.804], [2.167, 4.535, 18.777], [8.59, 0.16, 22.99], [0.017, 1.57, 25.364], [2.29, 3.125, 25.486], [2.161, 4.513, 23.086], [8.605, 5.961, 18.84], [8.566, 7.54, 20.884], [2.174, 8.881, 20.92], [2.221, 10.618, 18.772], [8.489, 6.086, 23.015], [8.555, 7.502, 25.392], [2.14, 9.146, 25.318], [2.167, 10.67, 23.037], [4.419, 0.119, 18.73], [4.341, 1.565, 20.876], [6.429, 3.069, 20.892], [6.438, 4.558, 18.797], [4.303, 0.244, 23.116], [4.3, 1.532, 25.391], [6.374, 3.213, 25.339], [6.442, 4.541, 23.015], [4.303, 5.977, 18.832], [4.351, 7.524, 20.879], [6.437, 9.042, 20.823], [6.369, 10.626, 18.79], [4.418, 6.085, 22.995], [4.334, 7.496, 25.372], [6.443, 9.262, 25.483], [6.424, 10.656, 23.087], [8.517, 12.166, 27.68], [8.569, 1.641, 29.765], [2.176, 2.958, 29.659], [2.167, 4.535, 27.632], [8.59, 0.16, 31.846], [0.017, 1.57, 34.22], [2.29, 3.125, 34.341], [2.161, 4.513, 31.941], [8.605, 5.961, 27.695], [8.566, 7.54, 29.74], [2.174, 8.881, 29.775], [2.221, 10.618, 27.628], [8.489, 6.086, 31.871], [8.555, 7.502, 34.247], [2.14, 9.146, 34.173], [2.167, 10.67, 31.892], [4.419, 0.119, 27.586], [4.341, 1.565, 29.732], [6.429, 3.069, 29.747], [6.438, 4.558, 27.652], [4.303, 0.244, 31.971], [4.3, 1.532, 34.247], [6.374, 3.213, 34.194], [6.442, 4.541, 31.87], [4.303, 5.977, 27.688], [4.351, 7.524, 29.734], [6.437, 9.042, 29.678], [6.369, 10.626, 27.645], [4.418, 6.085, 31.85], [4.334, 7.496, 34.227], [6.443, 9.262, 34.339], [6.424, 10.656, 31.942]]}, "superlattice_after_relaxing": {"cell_A": [[8.607, 0.0, 0.0], [0.0, 12.172, 0.0], [0.0, 0.0, 35.309]], "symbols": ["In", "P", "In", "P", "In", "Sb", "In", "P", "In", "P", "In", "P", "In", "Sb", "In", "Sb", "In", "P", "In", "P", "In", "P", "In", "Sb", "In", "P", "In", "Sb", "In", "Sb", "In", "Sb", "In", "P", "In", "P", "In", "Sb", "In", "P", "In", "P", "In", "P", "In", "Sb", "In", "Sb", "In", "P", "In", "P", "In", "P", "In", "Sb", "In", "P", "In", "Sb", "In", "Sb", "In", "Sb", "Cd", "Se", "Mg", "Se", "Mg", "Te", "Mg", "Te", "Mg", "Se", "Mg", "Te", "Mg", "Te", "Mg", "Te", "Mg", "Se", "Mg", "Se", "Mg", "Se", "Cd", "Se", "Mg", "Se", "Mg", "Se", "Mg", "Te", "Mg", "Te", "Cd", "Se", "Mg", "Se", "Mg", "Te", "Mg", "Te", "Mg", "Se", "Mg", "Te", "Mg", "Te", "Mg", "Te", "Mg", "Se", "Mg", "Se", "Mg", "Se", "Cd", "Se", "Mg", "Se", "Mg", "Se", "Mg", "Te", "Mg", "Te"], "positions_A": [[0.124, 0.001, 1.311], [0.046, 1.687, 3.204], [2.164, 3.155, 3.301], [2.162, 4.554, 1.171], [-0.008, 0.24, 5.289], [0.022, 1.632, 7.711], [2.245, 3.295, 7.707], [2.181, 4.579, 5.445], [0.015, 5.945, 1.287], [0.052, 7.601, 3.239], [2.163, 9.118, 3.122], [2.165, 10.696, 1.111], [0.156, 6.127, 5.342], [0.06, 7.584, 7.726], [2.149, 9.388, 7.851], [2.176, 10.742, 5.418], [4.195, 0.035, 1.297], [4.26, 1.665, 3.269], [6.446, 3.004, 3.109], [6.441, 4.602, 1.124], [4.289, 0.364, 5.501], [4.242, 1.681, 7.752], [6.321, 3.168, 7.844], [6.44, 4.58, 5.42], [4.285, 5.959, 1.296], [4.25, 7.61, 3.22], [6.443, 8.953, 3.226], [6.455, 10.638, 1.019], [4.16, 6.168, 5.316], [4.251, 7.596, 7.717], [6.466, 9.23, 7.69], [6.411, 10.741, 5.383], [0.146, 0.084, 10.036], [0.047, 1.681, 12.017], [2.164, 3.149, 12.076], [2.167, 4.592, 9.952], [-0.015, 0.241, 14.102], [0.002, 1.574, 16.548], [2.261, 3.161, 16.342], [2.172, 4.611, 14.209], [0.004, 5.992, 10.023], [0.056, 7.593, 12.044], [2.172, 9.103, 11.93], [2.191, 10.766, 9.971], [0.152, 6.187, 14.193], [0.021, 7.48, 16.66], [2.152, 9.191, 16.487], [2.179, 10.752, 14.198], [4.173, 0.21, 9.916], [4.257, 1.663, 12.045], [6.446, 2.992, 11.936], [6.432, 4.598, 9.959], [4.305, 0.36, 14.269], [4.274, 1.614, 16.533], [6.319, 3.101, 16.496], [6.446, 4.635, 14.185], [4.294, 6.019, 10.029], [4.247, 7.593, 12.033], [6.439, 8.927, 12.127], [6.431, 10.739, 10.002], [4.162, 6.205, 14.159], [4.279, 7.47, 16.635], [6.45, 9.161, 16.56], [6.418, 10.727, 14.279], [8.514, 12.163, 18.801], [8.567, 1.567, 20.962], [2.173, 2.846, 20.791], [2.173, 4.437, 18.761], [8.599, 0.064, 23.011], [0.024, 1.508, 25.368], [2.288, 3.068, 25.473], [2.167, 4.443, 23.06], [8.61, 5.849, 18.899], [8.554, 7.465, 20.918], [2.154, 8.807, 20.974], [2.241, 10.639, 18.899], [8.491, 6.003, 23.04], [8.563, 7.432, 25.406], [2.147, 9.07, 25.372], [2.18, 10.595, 23.091], [4.419, 0.165, 18.655], [4.349, 1.493, 20.895], [6.433, 2.979, 20.971], [6.426, 4.456, 18.859], [4.304, 0.185, 23.133], [4.298, 1.479, 25.401], [6.382, 3.153, 25.381], [6.435, 4.486, 23.056], [4.292, 5.89, 18.909], [4.342, 7.465, 20.928], [6.433, 8.973, 20.815], [6.353, 10.612, 18.817], [4.412, 6.026, 23.036], [4.339, 7.43, 25.407], [6.45, 9.19, 25.449], [6.419, 10.592, 23.071], [8.524, 12.108, 27.687], [8.572, 1.581, 29.776], [2.175, 2.877, 29.642], [2.172, 4.464, 27.627], [8.616, 0.09, 31.844], [0.036, 1.537, 34.214], [2.28, 3.131, 34.397], [2.174, 4.418, 31.929], [8.613, 5.881, 27.699], [8.569, 7.468, 29.74], [2.159, 8.837, 29.828], [2.232, 10.561, 27.672], [8.508, 5.966, 31.838], [8.649, 7.475, 34.179], [2.149, 9.278, 34.363], [2.183, 10.611, 31.957], [4.426, 0.073, 27.592], [4.345, 1.509, 29.742], [6.434, 3.005, 29.784], [6.439, 4.5, 27.693], [4.291, 0.214, 31.998], [4.27, 1.514, 34.278], [6.377, 3.219, 34.315], [6.44, 4.466, 31.906], [4.299, 5.911, 27.716], [4.338, 7.469, 29.751], [6.441, 8.96, 29.584], [6.371, 10.573, 27.587], [4.409, 5.998, 31.842], [4.265, 7.487, 34.189], [6.462, 9.122, 34.06], [6.419, 10.636, 31.782]]}, "run_times": ["r²SCAN+rVV10 relaxation of a strained layer in VASP, 2 runs (32 atoms): 2,257 to 7,154 s each on 16 vCPUs (AMD EPYC).", "r²SCAN and HSE06 levels of a strained layer in VASP, 2 runs (32 atoms): 1,194 to 2,263 s each on 16 vCPUs (AMD EPYC).", "r²SCAN levels of a strained layer, without and with spin–orbit coupling, in VASP, 2 runs (32 atoms): 754 to 774 s each on 16 vCPUs (AMD EPYC, Intel Xeon).", "r²SCAN relaxation of the superlattice in VASP (128 atoms): 3,344 s on 60 vCPUs (AMD EPYC)."]}